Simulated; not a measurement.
{"formula": "NaP4N7", "space_group": "C2/c", "property": "electric field gradients and quadrupole couplings", "method": {"name": "r²SCAN", "program": "dft", "known_error": "In our tests on 74 crystals, 83 quadrupole couplings of various elements lay typically 10% from the measured ones, and within 25% four times in five, though small ones can be far off."}, "notes": ["The gradients are for atoms at rest. Vzz is the tensor's principal value of largest size. A coupling is the size of eQVzz/h, for the isotope's tabulated quadrupole moment Q (Stone, IAEA, INDC(NDS)-0833, 2021). A site's number counts its element's sites in the structure's order.", "The remaining notes are on the crystal's structure and ground state.", "The gap in r²SCAN is typically 20 to 30% too narrow, by our tests."], "caution": "Some of these results are doubtful; see the notes after them.", "values": {"sites": {"Na": {"Vzz_1e21_V_per_m2": -0.38, "asymmetry": 0.98, "isotope": "23Na", "quadrupole_coupling_size_MHz": 0.966, "highest_NQR_line_MHz": 0.554}, "P1": {"Vzz_1e21_V_per_m2": -4.52, "asymmetry": 0.72}, "P2": {"Vzz_1e21_V_per_m2": 5.66, "asymmetry": 0.4}, "N1": {"Vzz_1e21_V_per_m2": 6.8, "asymmetry": 0.44, "isotope": "14N", "quadrupole_coupling_size_MHz": 3.36, "highest_NQR_line_MHz": 2.89}, "N2": {"Vzz_1e21_V_per_m2": 6.1, "asymmetry": 0.41, "isotope": "14N", "quadrupole_coupling_size_MHz": 3.01, "highest_NQR_line_MHz": 2.57}, "N3": {"Vzz_1e21_V_per_m2": 6.2, "asymmetry": 0.3, "isotope": "14N", "quadrupole_coupling_size_MHz": 3.06, "highest_NQR_line_MHz": 2.53}, "N4": {"Vzz_1e21_V_per_m2": -8.02, "asymmetry": 0.12, "isotope": "14N", "quadrupole_coupling_size_MHz": 3.97, "highest_NQR_line_MHz": 3.1}}}, "structure": {"cell": {"a": 12.333, "b": 8.525, "c": 5.146, "beta": 102.67}, "sites": [["Na", "4e", 0, 0.2069, 0.25], ["P", "8f", 0.1225, 0.4188, 0.7864], ["P", "8f", 0.1724, 0.0771, 0.8015], ["N", "4e", 0, 0.521, 0.25], ["N", "8f", 0.1303, 0.0488, 0.07], ["N", "8f", 0.1425, 0.2491, 0.6881], ["N", "8f", 0.1845, 0.4515, 0.1081]], "relaxed_in": "r²SCAN", "starting_structure": "a calculated one from the Materials Project"}, "ground_state": {"method": "r²SCAN", "program": "dft", "energy_above_hull_meV_per_atom": 0, "magnetic_order": "none"}, "notes_on_the_results": {"notes": ["Where the asymmetry is near 1, Vzz's sign and axis say little."]}, "run_times": {"this_property": ["r²SCAN single point with electric field gradients (24 atoms, 147 k-points): 7 s on 16 vCPUs (AMD EPYC)."]}}